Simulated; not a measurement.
{"formula": "NiSO4·H2O", "space_group": "C2/c", "property": "formation and cohesive energy", "units": {"formation energy": "eV per atom", "cohesive energy": "eV per atom"}, "notes": ["The measured volume is a single paper's, mostly at room temperature, and other papers' can differ from it by 1 or 2%.", "These energies are for 0 K, without zero-point motion, and without spin–orbit coupling unless their method names it.", "The starting structure is a measured one from the Crystallography Open Database, with 18 atoms in the primitive cell.", "The ground states with a U are in r²SCAN+U (U = 2.4 eV on Ni) and PBE+U (U = 6.2 eV on Ni).", "Each ground state has the lowest of a few collinear magnetic orders, which needn't be the real crystal's.", "A method without structure_from relaxed the crystal itself. Its time sums all of its runs on this crystal, with any search of magnetic orders. A method with structure_from starts from that ground state, whose runs its time leaves out, and so does one with relaxed_again_from, which then relaxes the crystal by its own method. Runs on elements and free atoms, which many crystals share, are mostly left out too. Machines differ, so like runs' times can differ severalfold. K-points are counted before symmetry."], "notes_on_several_methods": [{"methods": ["B3LYP", "HSE06", "HSE06+D3", "HSEsol", "PBE0", "r²SCAN0", "r²SCANh"], "note": "Elemental Ni's magnetic order and energy are in doubt, since its d orbitals have several states. In our tests in HSE06, a ferromagnet of lower symmetry lay 0.05 eV per atom below the cubic one that was compared."}], "calculated": {"the local density approximation": [{"method": "LDA", "program": "our DFT code", "notes": ["Its PAW files were made for PBE, and in tests two programs' LDA formation energies typically differed by 0.01 eV per atom, and by 0.02 in oxides."], "values": {"formation energy": -1.412}, "volume_above_measured_percent": -6.5, "magnetic_order": "antiferromagnetic", "vCPU_hours": 1.5, "longest_run": "Our DFT code, LDA single point (36 atoms, 144 k-points, spin-polarised): 56 s on 16 vCPUs (Intel Xeon)"}], "GGAs": [{"method": "BLYP", "program": "our DFT code", "values": {"formation energy": -1.06}, "volume_above_measured_percent": 8.6, "magnetic_order": "antiferromagnetic", "vCPU_hours": 0.91, "longest_run": "Our DFT code, BLYP single point (36 atoms, 120 k-points, spin-polarised): 36 s on 16 vCPUs (Intel Xeon)"}, {"method": "PBE", "program": "our DFT code", "values": {"formation energy": -1.115}, "volume_above_measured_percent": 4.6, "magnetic_order": "antiferromagnetic", "vCPU_hours": 0.8, "longest_run": "Our DFT code, PBE single point with band energies (36 atoms, 120 k-points, bands at 45 k-points, spin-polarised): 32 s on 16 vCPUs (Intel Xeon)"}, {"method": "PBEsol", "program": "our DFT code", "values": {"formation energy": -1.207}, "volume_above_measured_percent": -1.2, "magnetic_order": "antiferromagnetic", "vCPU_hours": 1.2, "longest_run": "Our DFT code, PBEsol single point with band energies (36 atoms, 150 k-points, bands at 114 k-points, spin-polarised): 58 s on 16 vCPUs (Intel Xeon)"}, {"method": "revPBE", "program": "our DFT code", "values": {"formation energy": -0.977}, "volume_above_measured_percent": 9.3, "magnetic_order": "antiferromagnetic", "vCPU_hours": 0.85, "longest_run": "Our DFT code, revPBE single point with band energies (36 atoms, 120 k-points, bands at 75 k-points, spin-polarised): 53 s on 16 vCPUs (Intel Xeon)"}, {"method": "RPBE", "program": "our DFT code", "values": {"formation energy": -0.974}, "volume_above_measured_percent": 10.8, "magnetic_order": "antiferromagnetic", "vCPU_hours": 0.91, "longest_run": "Our DFT code, RPBE single point with band energies (36 atoms, 120 k-points, bands at 77 k-points, spin-polarised): 38 s on 16 vCPUs (Intel Xeon)"}], "GGAs with dispersion forces": [{"method": "BEEF-vdW", "program": "VASP 6.6.1", "values": {"formation energy": -1.084}, "volume_above_measured_percent": 6.3, "magnetic_order": "antiferromagnetic"}, {"method": "optB86b-vdW", "program": "VASP 6.6.1", "values": {"formation energy": -1.185}, "volume_above_measured_percent": -0.4, "magnetic_order": "antiferromagnetic"}, {"method": "optB88-vdW", "program": "VASP 6.6.1", "values": {"formation energy": -1.204}, "volume_above_measured_percent": 0.5, "magnetic_order": "antiferromagnetic"}, {"method": "PBE+D3", "program": "our DFT code", "caution": "Some of these results are doubtful; see the notes after them.", "values": {"formation energy": -1.158}, "volume_above_measured_percent": 0.9, "magnetic_order": "antiferromagnetic", "vCPU_hours": 0.97, "longest_run": "Our DFT code, PBE+D3 single point with band energies (36 atoms, 120 k-points, bands at 76 k-points, spin-polarised): 49 s on 16 vCPUs (Intel Xeon)", "notes_on_the_results": {"notes": ["D3's coefficients change steeply with this crystal's size, which may have given it a false cell, energy, modulus or magnetic order."]}}, {"method": "rev-vdW-DF2", "program": "VASP 6.6.1", "values": {"formation energy": -1.173}, "volume_above_measured_percent": 0.1, "magnetic_order": "antiferromagnetic"}, {"method": "revPBE+D3", "program": "our DFT code", "caution": "Some of these results are doubtful; see the notes after them.", "values": {"formation energy": -1.077}, "volume_above_measured_percent": 2.9, "magnetic_order": "antiferromagnetic", "vCPU_hours": 0.95, "longest_run": "Our DFT code, revPBE+D3 single point with band energies (36 atoms, 120 k-points, bands at 115 k-points, spin-polarised): 65 s on 16 vCPUs (Intel Xeon)", "notes_on_the_results": {"notes": ["D3's coefficients change steeply with this crystal's size, which may have given it a false cell, energy, modulus or magnetic order."]}}, {"method": "rVV10", "program": "VASP 6.6.1", "values": {"formation energy": -1.199}, "volume_above_measured_percent": 1.8, "magnetic_order": "antiferromagnetic"}, {"method": "vdW-DF-cx", "program": "VASP 6.6.1", "values": {"formation energy": -1.154}, "volume_above_measured_percent": -0.8, "magnetic_order": "antiferromagnetic"}, {"method": "vdW-DF2", "program": "VASP 6.6.1", "values": {"formation energy": -1.144}, "volume_above_measured_percent": 7.3, "magnetic_order": "antiferromagnetic"}, {"method": "vdW-DF3-opt2", "program": "VASP 6.6.1", "values": {"formation energy": -1.206}, "volume_above_measured_percent": -0.8, "magnetic_order": "antiferromagnetic"}], "meta-GGAs": [{"method": "LAK", "program": "VASP 6.6.1", "values": {"formation energy": -1.425}, "volume_above_measured_percent": 1.5, "magnetic_order": "antiferromagnetic"}, {"method": "MS2", "program": "VASP 6.6.1", "values": {"formation energy": -1.239}, "volume_above_measured_percent": 0.6, "magnetic_order": "antiferromagnetic"}, {"method": "revTPSS", "program": "VASP 6.6.1", "notes": ["In our tests this functional took one or more elements, which it isn't run on, to energies that seem too low by over 0.1 eV per atom. A compound could do the same."], "values": {"formation energy": -1.058}, "volume_above_measured_percent": 2.5, "magnetic_order": "antiferromagnetic"}, {"method": "r²SCAN", "program": "our DFT code", "values": {"formation energy": -1.33, "cohesive energy": 4.27}, "volume_above_measured_percent": 0.0, "magnetic_order": "antiferromagnetic", "vCPU_hours": 0.85, "longest_run": "Our DFT code, r²SCAN single point with band energies (36 atoms, 120 k-points, bands at 75 k-points, spin-polarised): 35 s on 16 vCPUs (AMD EPYC)"}, {"method": "r²SCAN", "program": "VASP 6.6.1", "values": {"formation energy": -1.331, "cohesive energy": 4.25}, "volume_above_measured_percent": -0.2, "magnetic_order": "ferromagnetic, undecided"}, {"method": "r²SCAN+D3", "program": "our DFT code", "values": {"formation energy": -1.352}, "volume_above_measured_percent": -1.6, "magnetic_order": "antiferromagnetic", "vCPU_hours": 1.2, "longest_run": "Our DFT code, r²SCAN+D3 single point with band energies (36 atoms, 120 k-points, bands at 75 k-points, spin-polarised): 48 s on 16 vCPUs (Intel Xeon)"}, {"method": "r²SCAN+D4", "program": "our DFT code", "values": {"formation energy": -1.362}, "volume_above_measured_percent": -1.5, "magnetic_order": "antiferromagnetic", "vCPU_hours": 1.3, "longest_run": "Our DFT code, r²SCAN+D4 single point with band energies (36 atoms, 120 k-points, bands at 75 k-points, spin-polarised): 73 s on 16 vCPUs (Intel Xeon)"}, {"method": "r²SCAN+rVV10", "program": "our DFT code", "values": {"formation energy": -1.371, "cohesive energy": 4.36}, "volume_above_measured_percent": -2.1, "magnetic_order": "antiferromagnetic", "vCPU_hours": 1.5, "longest_run": "Our DFT code, r²SCAN+rVV10 single point with band energies (36 atoms, 120 k-points, bands at 33 k-points, spin-polarised): 51 s on 16 vCPUs (Intel Xeon)"}], "functionals with a Hubbard U": [{"method": "PBE+U", "program": "our DFT code", "is_fitted_to_such_measurements": true, "notes": ["The reference energies of O₂, F₂, Cl₂ and each metal with a U, and most values of U, were fitted to measured formation enthalpies, which may have included this crystal's."], "values": {"formation energy": -1.5}, "volume_above_measured_percent": 6.6, "magnetic_order": "antiferromagnetic", "vCPU_hours": 1.2, "longest_run": "Our DFT code, PBE+U single point with band energies (36 atoms, 120 k-points, bands at 30 k-points, spin-polarised): 78 s on 16 vCPUs (Intel Xeon)"}, {"method": "r²SCAN+U", "program": "our DFT code", "is_fitted_to_such_measurements": true, "notes": ["The reference energies of O₂, F₂, Cl₂ and each metal with a U, and most values of U, were fitted to measured formation enthalpies, which may have included this crystal's."], "values": {"formation energy": -1.42}, "volume_above_measured_percent": 0.7, "magnetic_order": "antiferromagnetic", "vCPU_hours": 0.98, "longest_run": "Our DFT code, r²SCAN+U single point with band energies (36 atoms, 120 k-points, bands at 75 k-points, spin-polarised): 36 s on 16 vCPUs (AMD EPYC)"}], "hybrid functionals": [{"method": "B3LYP", "program": "our DFT code", "values": {"formation energy": -1.33}, "volume_above_measured_percent": 5.1, "magnetic_order": "antiferromagnetic", "vCPU_hours": 4.4, "longest_run": "Our DFT code, B3LYP single point with band energies (36 atoms, 20 k-points, bands at 3 k-points, spin-polarised): 3.0 min on 16 vCPUs (Intel Xeon)"}, {"method": "HSE06", "program": "our DFT code", "values": {"formation energy": -1.394}, "volume_above_measured_percent": 2.4, "magnetic_order": "antiferromagnetic", "vCPU_hours": 4.2, "longest_run": "Our DFT code, HSE06 single point (36 atoms, 12 k-points, spin-polarised): 4.0 min on 16 vCPUs (AMD EPYC)", "notes_on_the_results": {"notes": ["Its formation energy is from fcc Ni (space group Fm-3m, antiferromagnetic in the lowest state that our search found in HSE06, unlike the real metal), H₂ molecules, orthorhombic S₈ (space group Fddd) and O₂ molecules."]}}, {"method": "HSE06+D3", "program": "our DFT code", "caution": "Some of these results are doubtful; see the notes after them.", "values": {"formation energy": -1.423}, "volume_above_measured_percent": -1.0, "magnetic_order": "antiferromagnetic", "vCPU_hours": 4.6, "longest_run": "Our DFT code, HSE06+D3 single point (36 atoms, 12 k-points, spin-polarised): 4.9 min on 16 vCPUs (Intel Xeon)", "notes_on_the_results": {"notes": ["D3's coefficients change steeply with this crystal's size, which may have given it a false cell, energy, modulus or magnetic order."]}}, {"method": "HSEsol", "program": "our DFT code", "values": {"formation energy": -1.465}, "volume_above_measured_percent": -1.7, "magnetic_order": "antiferromagnetic", "vCPU_hours": 13, "longest_run": "Our DFT code, HSEsol relaxation (36 atoms, 12 k-points, spin-polarised, 6 steps): 23 min on 16 vCPUs (Intel Xeon)"}, {"method": "PBE0", "program": "our DFT code", "values": {"formation energy": -1.399}, "volume_above_measured_percent": 2.2, "magnetic_order": "antiferromagnetic", "vCPU_hours": 4.8, "longest_run": "Our DFT code, PBE0 relaxation (36 atoms, 12 k-points, spin-polarised, 7 steps): 3.7 min on 16 vCPUs (Intel Xeon)", "notes_on_the_results": {"notes": ["Its formation energy is from fcc Ni (space group Fm-3m, antiferromagnetic in the lowest state that our search found in PBE0, unlike the real metal), H₂ molecules, orthorhombic S₈ (space group Fddd) and O₂ molecules."]}}, {"method": "r²SCAN0", "program": "our DFT code", "values": {"formation energy": -1.542}, "volume_above_measured_percent": -0.5, "magnetic_order": "antiferromagnetic", "vCPU_hours": 4.2, "longest_run": "Our DFT code, r²SCAN0 single point (36 atoms, 12 k-points, spin-polarised): 4.7 min on 16 vCPUs (Intel Xeon)", "notes_on_the_results": {"notes": ["Its formation energy is from fcc Ni (space group Fm-3m, antiferromagnetic in the lowest state that our search found in r²SCAN0, unlike the real metal), H₂ molecules, orthorhombic S₈ (space group Fddd) and O₂ molecules."]}}, {"method": "r²SCANh", "program": "our DFT code", "values": {"formation energy": -1.423}, "volume_above_measured_percent": -0.2, "magnetic_order": "antiferromagnetic", "vCPU_hours": 3.6, "longest_run": "Our DFT code, r²SCANh single point (36 atoms, 12 k-points, spin-polarised): 3.2 min on 16 vCPUs (Intel Xeon)"}]}, "without_a_value": [{"methods": ["SCAN in VASP"], "why": "Our set-up doesn't run it."}, {"methods": ["AM05 in VASP"], "why": "It ran, and gave no value of this that we count. Its report says: Elemental S couldn't be calculated in AM05, so there is no formation energy."}, {"methods": ["OFR2 in VASP"], "why": "Our set-up doesn't run it."}]}